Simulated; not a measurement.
{"compound": "MgNb2(C2H6O)2(OEt)12", "formula": "C28H72MgNb2O14", "g_per_mol": 843.0, "ligands_with_charges_guessed_from_their_bond_lengths": {"C2H6O": "CCO, bound by 1 O", "OEt": "CC[O-], bound 8 by 1 O, 4 by 1 O to 2 metal atoms"}, "crystal": "The start is a measured structure (at 293 K, Jones et al., 2001, doi:10.1039/b006529n; COD 7204027). Some of its sites were disordered, and only one of each was kept. As it's used here, it's in P-1 and is made of molecules, with 1 C28H72MgNb2O14 in a primitive cell.", "method": "Plane-wave PAW DFT in VASP 6.6.1, at 520 eV, without spin–orbit coupling. rev-vdW-DF2 relaxed the crystal, with its cell and in its starting symmetry unless a mode at Γ proved clearly unstable, and the free molecule. r²SCAN-D4, r²SCAN+rVV10 and, in all but the dearest crystals, PBE0-D4 are single points on those structures. The compound is taken to stay this crystal and to evaporate whole: melting, other crystal forms, the loss of a ligand and decomposition weren't calculated, so a value doesn't show that it can be sublimed. Each molecule is in a cube that keeps it over 9 Å from its images, with a dipole correction. The crystal's k-mesh is 2×2×2 for its energies, in a primitive cell of 8.6×11.2×11.9 Å, and repeats over at least 10.5 Å for its relaxation. PBE0's exact exchange is cut off at 7 Å in both phases. No larger or smaller molecule was tried in the vapour. Every method shares rev-vdW-DF2's harmonic vibrations. The crystal has no thermal expansion or disorder, which overstates the entropy of sublimation and the pressure. The gas is ideal, with one conformer and any mirror image. Above its melting point the real pressure is the liquid's, which is lower. The vibrations come from finite differences, of 0.007 Å in the gas and 0.007 Å in the crystal, in a cell of 234 atoms at one k-point, with Phonopy and no dipole–dipole correction. Imaginary modes count as real, and none as under 8 cm⁻¹. By our own approximation, each group that can turn has a weak further spring, so that its entropy tends to a free rotor's and doesn't grow without limit.", "known_errors": ["In a check against measurements, rev-vdW-DF2 met our marks for enthalpies and temperatures, but missed our mark for changes between like compounds. They're mostly halides, carbonyls, cyclopentadienyls and β-diketonates, with no amide or alkoxide. Some vibrations, single points and gases' shapes were redone after its first scores.", "On 69 measured crystals the enthalpy's mean error was 13% in rev-vdW-DF2, 13% in r²SCAN-D4, 19% in r²SCAN+rVV10 and 11% in PBE0-D4, with biases of +8%, +3%, +17% and +3%. Part of that is the measurements', as two of one compound differ by 13% on average, in the 39 that have several. In rev-vdW-DF2 the change between 92 like pairs was off by 14 kJ/mol (81% of its mean size), with the right sign in 40 of the 53 changes of 10 kJ/mol or more.", "On 29, the kelvins at which a measured pressure is reached were off by 8%, 12%, 8% and 12%, in that order of methods, and the pressures by a mean 1.0, 1.6, 1.0 and 1.7 powers of ten. For the 16 metal-organics, hypothetical packings included, log10 of the calculated pressure over the measured one averaged +1.2, +1.9, +0.1 and +2.4, and 9 M(acac)3's entropies of sublimation were 12 to 20% too high, which r²SCAN+rVV10's high enthalpies offset.", "Hypothetical packings were off by 24% in 25 enthalpies and 15% in 6 temperatures, in rev-vdW-DF2. The worst temperature, ZrBr4's, was off by -44%.", "A second DFT program, our DFT code, repeated 44 early crystals' static energies on the same structures. It differed by a mean 1.5% in r²SCAN+rVV10, but was always lower in rev-vdW-DF2: by 4 to 7% for compounds with carbon, and by up to 18% for halides.", "In small crystals, 680 eV (six tested) or finer grids (five) moved the static energies by 0.6% at most. Another 3 Å on the least vacuum and the mesh's least repeat (eleven) moved them by up to 0.3%, or 2% in SbI3. A larger cell for the vibrations moved six crystals' entropies by up to 1.6%, and their lowest optical modes by up to 7%, but in 39 whose first cell had forces of over 0.04 eV/Å it moved the entropy by up to 6%, and in 17 of those a low mode by 10 to 58%. ", "For a random 30 early molecules of over 35 atoms, a longer search of the gas's shapes, from another seed, gained at most 0.6 kJ/mol (0.3% of the static energy). "], "spin": {"net_unpaired_electrons": "0", "about": "No other spin of the crystal's own molecule was calculated."}, "sublimation": [{"change": "MgNb2(C2H6O)2(OEt)12, crystal → MgNb2(C2H6O)2(OEt)12, gas", "static_energy_kJ_per_mol": {"rev-vdW-DF2": 175.4, "r²SCAN-D4": 147.9, "r²SCAN+rVV10": 184.6, "PBE0-D4": 133.1, "range": "51.5 kJ/mol, 32% of their mean size"}, "enthalpy_at_298_K_kJ_per_mol": {"rev-vdW-DF2": 173.8, "r²SCAN-D4": 146.2, "r²SCAN+rVV10": 182.9, "PBE0-D4": 131.5, "range": "51.4 kJ/mol, 32% of their mean size"}, "entropy_at_298_K_and_1_bar_J_per_mol_K": 338, "zero_point_change_kJ_per_mol": -4.0}], "vapour_pressure_over_the_crystal": {"°C": [25, 125, 175, 225], "log10_Pa": {"r²SCAN-D4": [-3.0, 3.4, 5.5, 7.2], "r²SCAN+rVV10": [-9.4, -1.4, 1.3, 3.4], "PBE0-D4": [-0.4, 5.4, 7.3, 8.8]}, "K_at_which_it_is_133_Pa_(1_Torr)": {"rev-vdW-DF2": 443, "r²SCAN-D4": 372, "r²SCAN+rVV10": 467, "PBE0-D4": 335, "range": "132 K, 33% of their mean size"}}, "parts_of_the_first_static_energy_kJ_per_mol": {"parting_the_rigid_molecules_in_rev-vdW-DF2": 200.2, "their_relaxing_in_the_gas_in_rev-vdW-DF2": -24.7, "the_D4_term_of_r²SCAN-D4": 120.9, "the_D4_term_of_PBE0-D4": 190.3}, "in_rev-vdW-DF2": {"mean_bonds_Å": {"measured": {"Nb–O": 1.964, "Mg–O": 2.072, "Mg to Nb (bridged, and perhaps no bond)": 3.273}, "relaxed_crystal": {"Nb–O": 1.994, "Mg–O": 2.09, "Mg to Nb (bridged, and perhaps no bond)": 3.3}, "gas": {"Nb–O": 1.993, "Mg–O": 2.087, "Mg to Nb (bridged, and perhaps no bond)": 3.294}}, "crystal": {"density_g_per_cm3": 1.37, "short_contacts_between_molecules_Å": {"H···H": 2.22, "C···H": 2.92, "C···C": 3.52}, "lowest_optical_modes_at_Γ_cm-1": "27 33 38 43 43 51 52 55 57 57 60 60", "space_group": "P-1", "hall_symbol": "-P 1", "cell_Å_and_degrees": [8.582, 11.183, 11.249, 82.686, 87.345, 72.648], "fractional_sites": "Nb 0.8606 0.7246 0.2774; Mg 0.0000 0.5000 0.5000; O 0.0911 0.6582 0.2129; O 0.6386 0.7972 0.3269; O 0.9010 0.8877 0.2480; O 0.7765 0.7156 0.1233; O 0.2157 0.4926 0.4045; O 0.8887 0.5355 0.3330; O 0.9366 0.6963 0.4530; C 0.3538 0.6297 0.1140; C 0.3898 0.9701 0.3307; C 0.7237 0.0651 0.1243; C 0.7913 0.8034 0.9175; C 0.4187 0.3001 0.3522; C 0.7873 0.4060 0.2151; C 0.1249 0.8141 0.4838; C 0.1828 0.7176 0.1302; C 0.4762 0.8440 0.2863; C 0.8099 0.0163 0.2438; C 0.8191 0.6845 0.0063; C 0.3821 0.4150 0.4194; C 0.9326 0.4462 0.2475; C 0.9563 0.7982 0.5095; H 0.1949 0.5481 0.3258; H 0.3491 0.5430 0.0792; H 0.4191 0.6030 0.1999; H 0.4261 0.6762 0.0508; H 0.2609 0.0027 0.3032; H 0.3940 0.9615 0.4293; H 0.4481 0.0423 0.2939; H 0.6530 0.1654 0.1230; H 0.6399 0.0107 0.1091; H 0.8130 0.0563 0.0498; H 0.8182 0.7791 0.8254; H 0.8699 0.8600 0.9382; H 0.6633 0.8621 0.9215; H 0.5459 0.2408 0.3677; H 0.4021 0.3278 0.2548; H 0.3376 0.2428 0.3844; H 0.8244 0.3354 0.1509; H 0.6913 0.4879 0.1736; H 0.7357 0.3638 0.2953; H 0.1419 0.8896 0.5312; H 0.1391 0.8389 0.3869; H 0.2201 0.7254 0.5123; H 0.1876 0.8062 0.1623; H 0.1194 0.7456 0.0429; H 0.4117 0.7738 0.3198; H 0.4768 0.8518 0.1868; H 0.8939 0.0716 0.2582; H 0.7189 0.0282 0.3181; H 0.7442 0.6260 0.9816; H 0.9486 0.6261 0.0039; H 0.3979 0.3856 0.5165; H 0.4647 0.4727 0.3902; H 0.0314 0.3640 0.2857; H 0.9849 0.4872 0.1665; H 0.9367 0.7800 0.6072; H 0.8607 0.8862 0.4781"}, "gas": {"MgNb2(C2H6O)2(OEt)12": {"search": "The learned potential OrbMol-v2 relaxed 64 shaken starts, with any groups turned, and no other isomer tried. DFT relaxed the shape that it has in the crystal's start, and the potential's lowest. The second ended lower, by 4.9 kJ/mol.", "ligand_atoms_at_bonding_distance": "Nb has 6 O (×2); Mg has 6 O", "dipole_D": 0.13, "symmetry_within_0.3_Å": {"symmetry_number": 1, "is_chiral": true}, "lowest_modes_cm-1": "15 22 23 25 32 34 37 40 44 45 46 49", "structure_Å": "Nb 1.636 -2.373 -1.555; Nb -1.670 2.408 1.544; Mg -0.032 0.004 -0.003; O 0.024 -3.465 -1.036; O 3.209 -1.455 -2.199; O 2.724 -3.766 -0.766; O 1.420 -3.040 -3.363; O -0.051 3.486 1.027; O -3.299 1.593 2.174; O -2.697 3.844 0.727; O -1.445 3.063 3.357; O -1.376 -1.579 0.192; O 1.322 1.580 -0.210; O 0.303 -0.814 -1.891; O 1.588 -1.298 0.199; O -0.370 0.823 1.886; O -1.649 1.310 -0.194; C -0.073 -5.193 0.668; C 5.431 -1.352 -3.172; C 4.400 -5.077 -1.913; C 1.274 -5.115 -4.587; C 0.148 5.201 -0.682; C -4.499 0.199 3.742; C -4.379 5.209 1.800; C -1.261 5.145 4.563; C -3.463 -2.650 0.869; C 3.459 2.560 -0.876; C 0.156 -0.109 -4.220; C 2.691 -2.222 2.167; C -0.269 0.119 4.219; C -2.665 2.259 -2.196; C -0.136 -4.861 -0.817; C 3.931 -1.207 -3.384; C 4.083 -4.152 -0.746; C 0.569 -3.835 -4.157; C 0.132 4.879 0.806; C -4.166 1.614 3.289; C -4.060 4.216 0.691; C -0.576 3.853 4.140; C -2.222 -1.893 1.310; C 2.180 1.875 -1.326; C -0.554 -0.747 -3.034; C 2.753 -1.218 1.026; C 0.473 0.726 3.037; C -2.797 1.271 -1.046; H -0.978 -2.410 -0.221; H 0.940 2.417 0.202; H -0.871 -4.675 1.223; H 0.898 -4.882 1.081; H -0.194 -6.277 0.825; H 5.688 -2.382 -2.881; H 5.973 -1.110 -4.100; H 5.778 -0.671 -2.380; H 3.782 -5.987 -1.864; H 5.461 -5.375 -1.891; H 4.195 -4.573 -2.870; H 2.183 -4.880 -5.162; H 0.609 -5.725 -5.219; H 1.565 -5.711 -3.709; H 0.974 4.680 -1.192; H -0.801 4.890 -1.144; H 0.279 6.283 -0.839; H -3.584 -0.337 4.039; H -4.986 -0.364 2.931; H -5.182 0.226 4.605; H -5.441 5.502 1.763; H -4.171 4.765 2.786; H -3.765 6.116 1.694; H -0.584 5.752 5.185; H -1.551 5.736 3.682; H -2.169 4.928 5.146; H -4.109 -2.867 1.735; H -3.197 -3.609 0.395; H -4.039 -2.055 0.145; H 4.110 2.763 -1.742; H 3.245 3.519 -0.378; H 4.009 1.919 -0.170; H -0.527 -0.043 -5.083; H 1.034 -0.705 -4.510; H 0.491 0.909 -3.966; H 1.793 -2.061 2.786; H 3.579 -2.126 2.813; H 2.654 -3.246 1.769; H -1.129 0.747 4.498; H -0.637 -0.889 3.967; H 0.402 0.033 5.089; H -1.764 2.050 -2.792; H -3.544 2.196 -2.859; H -2.591 3.284 -1.805; H 0.660 -5.410 -1.353; H -1.108 -5.180 -1.242; H 3.697 -0.179 -3.728; H 3.571 -1.905 -4.166; H 4.295 -4.659 0.215; H 4.719 -3.246 -0.795; H 0.263 -3.254 -5.049; H -0.350 -4.075 -3.584; H -0.689 5.436 1.295; H 1.083 5.193 1.278; H -3.670 2.181 4.102; H -5.094 2.154 3.018; H -4.279 4.665 -0.298; H -4.694 3.312 0.795; H -0.274 3.274 5.035; H 0.342 4.075 3.560; H -2.488 -0.928 1.766; H -1.650 -2.475 2.059; H 2.398 0.906 -1.799; H 1.633 2.498 -2.060; H -1.446 -0.158 -2.771; H -0.908 -1.761 -3.294; H 2.832 -0.183 1.408; H 3.656 -1.395 0.411; H 1.343 0.101 2.784; H 0.864 1.727 3.298; H -2.912 0.236 -1.418; H -3.704 1.494 -0.453"}}}, "run_times": ["r²SCAN single point on a molecule, to choose its spin, in VASP (117 atoms): 160 s on 32 vCPUs (AMD EPYC).", "rev-vdW-DF2 relaxation of a crystal and its cell in VASP (117 atoms): 1,529 s on 16 vCPUs (AMD EPYC).", "rev-vdW-DF2 force constants of a crystal by finite differences in VASP, 9 runs (234 atoms): 2,137 to 3,958 s each on 32 vCPUs (AMD EPYC).", "phonons and free energies from the force constants, in Phonopy (117 atoms): 4 s on 4 vCPUs (Intel Xeon).", "single points on a crystal, up to r²SCAN+rVV10, in VASP (117 atoms): 903 s on 16 vCPUs (AMD EPYC).", "single points on a crystal, up to PBE0, in VASP (117 atoms): 2,901 s on 32 vCPUs (Intel Xeon).", "rev-vdW-DF2 single point on a molecule in its crystal's shape, in VASP (117 atoms): 393 s on 32 vCPUs (AMD EPYC).", "a search of a molecule's shapes, with the learned potential OrbMol-v2 (117 atoms): 932 s on 8 vCPUs (Intel Xeon).", "rev-vdW-DF2 relaxation of a molecule in VASP, 2 runs (117 atoms): 4,326 to 6,360 s each on 32 vCPUs (AMD EPYC).", "rev-vdW-DF2 force constants of a molecule by finite differences in VASP, 51 runs (117 atoms): 1,871 to 4,563 s each on 32 vCPUs (AMD EPYC, Intel Xeon).", "single points on a molecule, up to r²SCAN+rVV10, in VASP (117 atoms): 1,493 s on 32 vCPUs (Intel Xeon).", "single points on a molecule, up to PBE0, in VASP (117 atoms): 3,898 s on 32 vCPUs (AMD EPYC)."]}